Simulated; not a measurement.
{"step": "CH3NH2* → CH2NH2* + H*", "face": "ε-TaN(10-11)", "about": "Part of a network of reactions for the thermal atomic layer deposition of TaN on itself. The slab was cut from the crystal at rev-vdW-DF2's lattice (a = 5.210, c = 2.913 Å), and is 9.2 Å thick, with its lowest 58% of atoms held and N outermost. In rev-vdW-DF2 it had the lowest surface energy of 12 endings with the film's own formula, of 4 low-index faces that aren't polar, each in its smallest cell. In rev-vdW-DF2's tests of this slab with Cl, CO and an adatom, a finer k-mesh than the energies' moved an energy of adsorption by up to 0.02 eV (0.7%), a wider cell (where the site was the same) by 0.006 eV (0.3%), and more held layers by 0.03 eV (1.1%), where the percentages are of those energies' mean size. Vibrations are taken on a rigid slab, so by the reduced mass the stretch of a bond to one of its N, other than H's, can be a quarter or more too low. The film is taken to be this form of the crystal, though it may grow in another, or be amorphous.", "method": "Plane-wave PAW DFT in our DFT code. rev-vdW-DF2 made the structures and vibrations, from starts that learned potentials proposed, and r²SCAN+rVV10, optB88-vdW and RPBE are single points on those structures. optB88-vdW is close kin to rev-vdW-DF2, so their agreement shows little, and RPBE has no dispersion, so it binds large fragments too weakly. A star marks what is adsorbed. Each fragment is alone in its cell on a clean face, where a film that grows is crowded and rough. Energies are electronic, with no zero-point energy unless they say so. The slab is Ta48N48, with its lowest 56 atoms held, in a cell of 1.12 nm² by 25 Å, with a dipole correction. Its k-mesh is 2×2 shifted for structures and 3×3 shifted for energies, which are extrapolated from a Gaussian smearing of 0.2 eV. Each energy had a search for lower electronic states. rev-vdW-DF2's also tested for a magnet, and the other methods have spin only where it found one. Wavenumbers are with the slab held still, so by the reduced mass the stretch of a bond to one of its atoms is too low, by up to about half where that atom is much the lighter. Reactants and products are each at their lowest found, and apart, from runs that aren't among those timed here. Free molecules and solids were relaxed in rev-vdW-DF2 too, in cells and meshes of their own, and each method has one cutoff for them and the slab. Atoms count as bonded within 1.22 times the sum of their covalent radii plus 0.1 Å, and hollows of different stacking aren't told apart.", "search": "The learned potential PET-MAD began 18 scans and 40 guesses with the bonds half made, and refined the lowest, which it also tried at 24 other places. Another learned potential climbed from 32 copies of the lowest tops. DFT tried 2 of the lowest paths, and a lower one may exist. Moves between sites and conformers are taken to be faster than the step. One calculator jumped between all these structures, which is the likely cause of any warning on its trajectory's energy.", "known_errors": ["Against 15 barriers of small molecules on Ru, Rh, Ir and NiAl, derived from measurements (three are those of functionals that match molecular beams, one of them RPBE), the mean absolute error was 0.41 eV (46% of the mean size) in rev-vdW-DF2, 0.50 (55%) in r²SCAN+rVV10, 0.35 (39%) in optB88-vdW and 0.16 (18%) in RPBE. On average rev-vdW-DF2 put the 7 from the gas 0.56 eV (77%) too low, the 5 splittings on the surface 0.29 eV (31%) too low and the 3 recombinations 0.28 eV (22%) too high. In rev-vdW-DF2, 29 differences between them of over 0.2 eV (0.87 on average) were 58% off, and 86% had the right sign. So rev-vdW-DF2 missed our pass mark (0.2 eV and 25%, with differences under 50% off and 85% right in sign). RPBE met it. Trends between faces are barely tested. No measured case had a halogen, a precursor or a large ligand, or was on Mo or a silicide.", "A random 162 steps were searched again on PET-MAD alone, about three times as hard and from another seed. In rev-vdW-DF2 its top was over 0.1 eV lower (about 14% of a typical barrier) in 24, and that much higher in 11. Only 10 of the lower ones were converged saddles that lead to the products, and those were at most 0.5 eV lower.", "As a test of the program alone, VASP made r²SCAN+rVV10 single points on the same structures for 1099 steps of smaller fragments without spin. Its barriers differed from our DFT code's by a mean 0.004 eV (0.6% of their mean size), and by at most 0.03."], "outcome": "The top is a saddle that was converged on DFT's forces, with a negative curvature along its mode. DFT relaxations from its two sides gave the structures before and after it. Those could stop at 0.05 eV/Å, so either may be a shelf and no true minimum.", "top_above_the_reactants_eV": {"rev-vdW-DF2": 0.93, "r²SCAN+rVV10": 0.97, "optB88-vdW": 1.0, "RPBE": 1.14, "range": "0.21 eV, 21% of their mean size (0.07 eV without RPBE)"}, "top_above_the_free_molecule_eV": {"rev-vdW-DF2": -0.95, "r²SCAN+rVV10": -1.07, "optB88-vdW": -0.93, "RPBE": -0.11, "range": "0.96 eV, 125% of their mean size (0.14 eV without RPBE)", "signs": "agree"}, "reaction_energy_eV": {"rev-vdW-DF2": -0.72, "r²SCAN+rVV10": -0.79, "optB88-vdW": -0.68, "RPBE": -0.39, "range": "0.40 eV, 62% of their mean size (0.11 eV without RPBE)", "signs": "agree"}, "rates": {"about": "By transition-state theory, at kT/h over the highest in free energy of the top and the two sides, with no tunnelling, diffusion or count of equivalent paths. Where two fragments meet, a constant is per site, and is to be multiplied by both coverages. The adsorbate's atoms vibrate harmonically on a rigid slab, with imaginary modes and those under 50 cm⁻¹ raised to that, which understates the entropy of what is loosely bound.", "°C": [200, 300, 400], "forward": {"rev-vdW-DF2_zero_point_change_to_the_top_eV": -0.16, "rev-vdW-DF2_prefactor_over_the_top_at_300_°C_per_s": "1.9e+12", "log10_rate_constant_per_s": {"rev-vdW-DF2": [4.1, 5.5, 6.6], "r²SCAN+rVV10": [3.6, 5.2, 6.3], "optB88-vdW": [3.3, 4.9, 6.0], "RPBE": [1.9, 3.7, 5.0], "range": [2.2, 1.8, 1.6], "range_without_RPBE": [0.8, 0.6, 0.6]}}, "backward": {"rev-vdW-DF2_zero_point_change_to_the_top_eV": -0.04, "rev-vdW-DF2_prefactor_over_the_top_at_300_°C_per_s": "2.8e+13", "log10_rate_constant_per_s": {"rev-vdW-DF2": [-3.8, -0.7, 1.4], "r²SCAN+rVV10": [-5.0, -1.7, 0.6], "optB88-vdW": [-4.1, -0.9, 1.3], "RPBE": [-2.4, 0.4, 2.4], "range": [2.6, 2.1, 1.8], "range_without_RPBE": [1.2, 1.0, 0.8]}}, "from_the_gas": {"about": "Of an ideal gas that is trapped at every collision, and then either leaves or takes this step, on 15 sites a nm².", "collisions_per_site_and_s_at_10_Pa": [14000.0, 13000.0, 12000.0], "log10_chance_per_collision": {"rev-vdW-DF2": [0.0, 0.0, 0.0], "r²SCAN+rVV10": [0.0, 0.0, 0.0], "optB88-vdW": [0.0, 0.0, 0.0], "RPBE": [-2.3, -2.5, -2.7], "range": [2.3, 2.5, 2.7], "range_without_RPBE": [0.0, 0.0, 0.0]}}}, "in_rev-vdW-DF2": {"apart": {"CH3NH2*": "N to 1 Ta", "CH2NH2*": "C to 2 Ta; N to 1 Ta", "H*": "H to 2 Ta"}, "along_the_path": {"before": {"eV_against_the_top_on_the_structures_mesh": -0.93, "parting_C1–H2_Å": 1.1, "bonded": "N to 1 Ta"}, "top": {"eV_against_the_top_on_the_structures_mesh": 0.0, "parting_C1–H2_Å": 1.48, "bonded": "C to 1 Ta; H to 1 Ta; N to 1 Ta"}, "after": {"eV_against_the_top_on_the_structures_mesh": -1.34, "parting_C1–H2_Å": 2.6, "bonded": "C to 1 Ta; H to 2 Ta; N to 1 Ta"}}, "at_the_top": {"bonds_to_the_slab_Å": {"C1–Ta(s)": [2.43], "H2–Ta(s)": [1.91], "N5–Ta(s)": [2.24]}, "own_bonds_Å": {"C1–H3": 1.09, "C1–H4": 1.09, "C1–N5": 1.45, "N5–H6": 1.02, "N5–H7": 1.02}, "bader_charge_e": -0.24, "bader_charges_e": {"C1": 0.13, "H2": -0.19, "H3": 0.05, "H4": 0.05, "N5": -1.09, "H6": 0.4, "H7": 0.4}, "work_function_eV": {"clean": 4.28, "with_it": 3.44}, "d_band_centre_of_the_bonded_atoms_when_clean_eV": 0.78, "largest_move_of_a_slab_atom_Å": 0.1, "wavenumbers_cm-1": "1099i 59 112 147 351 419 551 609 834 920 1001 1045 1118 1271 1406 1546 1643 2998 3077 3356 3460", "structure_Å": "C1 0.00 0.00 1.73; H2 0.83 -0.54 0.63; H3 -0.95 -0.53 1.84; H4 0.75 -0.32 2.46; N5 -0.17 1.44 1.65; H6 -1.12 1.77 1.79; H7 0.52 2.01 2.14; Ta(s) 0.40 0.97 -0.47"}}, "notes": ["No barrier was sought between the gas and its adsorbed state."], "run_times": ["a search for a fragment's poses with the learned potential PET-MAD (103 atoms): 182 s on 16 vCPUs (AMD EPYC).", "a search for a step's saddles with the learned potential PET-MAD (103 atoms): 1,389 s on 16 vCPUs (AMD EPYC).", "rev-vdW-DF2 search for a saddle and its ends in our DFT code, with the learned potential PET-MAD choosing the steps, 2 runs (103 atoms): 866 to 1,596 s each on 16 vCPUs (AMD EPYC, Intel Xeon).", "rev-vdW-DF2 relaxation of a slab in our DFT code (96 atoms): 72 s on 16 vCPUs (AMD EPYC).", "rev-vdW-DF2 single point on a slab in our DFT code, with a search for lower electronic states, 3 runs (96 to 103 atoms): 51 to 1,028 s each on 16 vCPUs (AMD EPYC, Intel Xeon).", "r²SCAN+rVV10 single point on a slab in our DFT code, with a search for lower electronic states, 2 runs (96 to 103 atoms): 307 to 514 s each on 16 vCPUs (AMD EPYC, Intel Xeon).", "optB88-vdW single point on a slab in our DFT code, with a search for lower electronic states, 2 runs (96 to 103 atoms): 78 to 138 s each on 16 vCPUs (AMD EPYC).", "RPBE single point on a slab in our DFT code, with a search for lower electronic states, 2 runs (96 to 103 atoms): 123 to 153 s each on 16 vCPUs (Intel Xeon).", "searches for saddles and their ends with a learned potential, and not DFT (103 atoms): 32 s on one shared H100.", "rev-vdW-DF2 force constants of an adsorbate by finite differences in our DFT code, 2 runs (103 atoms): 755 to 835 s each on 16 vCPUs (AMD EPYC, Intel Xeon)."]}